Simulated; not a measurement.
{"formula": "CsCuCl6", "space_group": "P-1", "property": "effective masses", "method": {"name": "r²SCAN+rVV10 without spin–orbit coupling or phonons, as the bare bands' conductivity masses, averaged over each edge's carriers at 300 K", "program": "The DFT code and BoltzTraP2 26.3.1"}, "notes": ["A carrier's mass is the harmonic mean over directions.", "The distance to the next band is the least at one k-point, among the states within 0.1 eV of the edge.", "Values are capped at 50 mₑ. A heavier mass is only rough, and the interpolation's noise can make it far too light.", "Coordinates of k are in the reciprocal axes of the conventional cell.", "The remaining notes are on the crystal's structure and ground state.", "r²SCAN+rVV10 puts Cu's and Ag's filled d levels too high, so such a compound's gap is typically 1 to 2 eV too narrow, and can close."], "caution": "Some of these results are doubtful; see the notes after them.", "structure": {"cell": {"a": 5.795, "b": 6.821, "c": 6.536, "alpha": 76.26, "beta": 98.43, "gamma": 70.21}, "sites": [["Cs", "1a", 0, 0, 0], ["Cu", "1f", 0.5, 0, 0.5], ["Cl", "2i", 0.1824, 0.4303, 0.0985], ["Cl", "2i", 0.3124, 0.7854, 0.6187], ["Cl", "2i", 0.3641, 0.1972, 0.7049]], "relaxed_in": "r²SCAN+rVV10", "starting_structure": "a calculated one from the Alexandria database"}, "values": {"electron_mass_mₑ": 5.5, "electron_masses_by_direction_mₑ": {"along b": 2.1, "at 7° from [10−1]": 18, "at 27° from the normal to the bc plane": "over 50"}, "electron_density_of_states_mass_mₑ": 11, "effective_density_of_conduction_states_at_300_K_per_cm3": 8.8e+20, "conduction_bottom_at": "zone-boundary point k = (0, 0.5, 0.5)", "distance_to_the_next_conduction_band_eV": 1.63, "hole_mass_mₑ": 3.8, "hole_masses_by_direction_mₑ": {"at 6° from b": 2.1, "at 14° from [10−1]": 3.8, "at 23° from the normal to the bc plane": 21}, "hole_density_of_states_mass_mₑ": 8.0, "effective_density_of_valence_states_at_300_K_per_cm3": 5.7e+20, "valence_top_at": "zone-boundary point k = (0, 0, 0.5)", "distance_to_the_next_valence_band_eV": 0.4}, "ground_state": {"method": "r²SCAN+rVV10", "program": "dft", "energy_above_hull_meV_per_atom": 55, "magnetic_order": "none"}, "notes_on_the_results": {"notes": ["Electrons, whose edge lies at the zone-boundary point k = (0, 0.5, 0.5): 2.07 mₑ along b, 17.7 at 7° from [10−1] and 200 at 27° from the normal to the bc plane, with a harmonic mean of 5.50. Their density-of-states mass, with all bands and valleys, is 10.7 mₑ. At the edge's own wavevector, the next band lies 1.92 eV higher. Among the states within 0.1 eV of the edge, that vertical distance falls to about 1.63 eV.", "HSE06 puts the valence top near k = (−0.36, 0.01, 0.33), so the holes' masses may differ from these.", "The gap of these bands, 0.78 eV, is well under HSE06's with spin–orbit coupling, 1.75, but HSE06 can overstate the gaps of such compounds, so either may be the nearer.", "The remaining notes are on the crystal's structure and ground state.", "The crystal's relaxation moved far from the starting structure."], "on_the_method": {"known_error": "We have no test on bands as narrow as its electrons' and holes', whose masses depend strongly on the functional, and whose real carriers often hop as small polarons."}}, "run_times": {"this_property": ["r²SCAN+rVV10 single point with band energies, 4 runs (8 atoms, 96 k-points): from 6 s (bands at 128 k-points) to 22 s (bands at 320 k-points) on 16 vCPUs (Intel Xeon), summing to 58 s.", "r²SCAN+rVV10 single point with band energies (8 atoms, 96 k-points, bands at 2 k-points): 14 s on 4 vCPUs (Intel Xeon).", "BoltzTraP2, band interpolation and Boltzmann transport (8 atoms, 3 bands, 394 irreducible k-points): 3 s on 4 vCPUs (AMD EPYC).", "Together these used 17 vCPU-minutes."]}}